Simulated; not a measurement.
{"formula": "La2RhPdZn", "space_group": "P2_1/m", "property": "orbital make-up of the electronic states", "method": {"name": "r²SCAN, with Löwdin's projections of the states", "program": "our DFT code", "known_error": "In our tests on 61 crystals, our DFT code and VASP agreed within 0.05 eV on a centre and 1 point on a share nine times in ten, but another choice of orbitals often changes a share by 10 to 60% of itself, and typically moves a centre by 0.1 eV, or by 0.3 for an early metal's d and 0.7 for a metal's p."}, "notes": ["Our DFT code projects the states on free atoms' orbitals, made orthogonal by Löwdin's method, and our own script averages over energy, so counts and shares are approximate.", "A shell's centre is the mean energy of the middle 80% of its filled states, over all its element's atoms, and its marks are the means around their 10% and 90% points. Its count includes its share of the bonds, so a formally empty shell has one too.", "In our tests against measurement (in arXiv:1505.05245 and arXiv:2007.11150), r²SCAN put the d states of Zn and Cd 1.6 to 3.2 eV too high.", "Energies are from the Fermi level, and states are counted down to −12 eV, or −17 for La 5d and Zn 3d. A shell may have gaps between its marks, so its centre is a mean and needn't be a level. Weight in a distant band can pull a mark far out, and the centre too.", "Densities of states are of both spins, and are converged to about 5%, except beside narrow peaks and in dips. Those at the Fermi level are averaged over about 0.1 eV, so beside a steep edge they take in its tail.", "The rest of the states lies in shells that aren't named, such as most elements' outer s, or in no orbital, as between the atoms. Most metals' empty p shells aren't projected on, so their neighbours' counts and shares take in part of that weight.", "The d shell of La is wide enough to take in part of the neighbours' states, so its weight in the filled states and at the Fermi level can be too high.", "The f shell of La is empty in the free atom, so its count is mixed in from other states, and its weight in the filled states and at the Fermi level depends much on the projection."], "values": {"filled_shells": {"La 5d": {"electrons_per_atom": 2.2, "centre_eV": -2.22, "lower_mark_eV": -4.2, "upper_mark_eV": -0.3}, "La 4f": {"electrons_per_atom": 0.2, "centre_eV": -2.0, "lower_mark_eV": -3.6, "upper_mark_eV": -0.2}, "Rh 4d": {"electrons_per_atom": 8.4, "centre_eV": -2.56, "lower_mark_eV": -3.6, "upper_mark_eV": -1.4}, "Pd 4d": {"electrons_per_atom": 9.3, "centre_eV": -3.19, "lower_mark_eV": -3.9, "upper_mark_eV": -2.4}, "Zn 3d": {"electrons_per_atom": 10.0, "centre_eV": -7.23, "lower_mark_eV": -7.4, "upper_mark_eV": -7.1}}, "states_at_the_fermi_level_per_eV_per_atom": 0.6, "mean_states_per_eV_per_atom_in_ranges_from_the_fermi_level": {"−1.5 to 0 eV": 0.5, "−0.3 to 0 eV": 0.64, "0 to 0.3 eV": 0.56, "0 to 1.5 eV": 0.79}, "shares_at_the_fermi_level_percent": {"La 5d": 51, "Rh 4d": 10, "La 4f": 5, "Pd 4d": 4, "the rest": 30}, "states_at_the_fermi_level_per_eV_per_atom_of_its_element": {"La 5d": 0.76, "La 4f": 0.083, "Rh 4d": 0.3, "Pd 4d": 0.11, "Zn 3d": 0.007}}, "structure": {"cell": {"a": 7.43, "b": 4.146, "c": 8.046, "beta": 110.89}, "sites": [["La", "2e", 0.0374, 0.25, 0.2115], ["La", "2e", 0.6297, 0.25, 0.3615], ["Rh", "2e", 0.1083, 0.25, 0.6244], ["Pd", "2e", 0.6747, 0.25, 0.8441], ["Zn", "2e", 0.3512, 0.25, 0.9478]], "relaxed_in": "r²SCAN", "starting_structure": "a calculated one from the Alexandria database"}, "ground_state": {"method": "r²SCAN", "program": "our DFT code", "energy_above_hull_meV_per_atom": 44, "magnetic_order": "none"}, "notes_on_the_results": {"notes": ["Within 1.5 eV of the Fermi level the density of states, per eV and atom and averaged over about 0.1 eV, is highest (0.97) at +0.80 eV. Within 1.5 eV of the Fermi level it is lowest (0.34) at −0.70 eV."]}, "run_times": {"this_property": ["Our DFT code, r²SCAN single point with density of states (10 atoms, 225 k-points, 1,440-point k-mesh for the density of states): 53 s on 16 vCPUs (AMD EPYC)."]}}